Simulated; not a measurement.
{"formula": "UHfN2", "space_group": "R-3m", "property": "magnetic ground state among collinear orders", "method": {"name": "r²SCAN", "program": "dft", "known_error": "On compounds of Ce, Yb and the actinides in our tests, it told rightly whether a magnet has a net moment or is an antiferromagnet in 29 of 41, and gave moments to 30 of 43 that have no magnetic order. Its competing phases and elements may have used any of our builds. Put on one zero, their energies agreed within 0.13 meV per atom in nine of ten, but about one magnetic run in fifty ended in another state."}, "notes": ["The moments are spins alone, and a site's is that within a sphere whose radius is about 0.4 of its atom's shortest bond.", "The values with spin–orbit coupling rest on a further run, with no atom moved and the spins started along c. All the others leave it out. A small change in an actinide's spin doesn't show that the coupling matters little.", "The polarisation is averaged over about 0.1 eV.", "A partly filled 5f shell has several states in r²SCAN, and a calculation can end in one that is up to 0.1 eV per atom above the lowest, with another gap and another ranking of the magnetic orders. In our tests, r²SCAN's volumes for metals with moments on uranium ran from 4% too small to 7% too large. In our tests against measurement, r²SCAN bound U₂N₃ too strongly, by 0.12 to 0.15 eV per atom, though it had UN's formation energy right.", "The moments on uranium are the spins alone, without the orbital moment, which opposes the spin and is usually as large or larger. The real moments on uranium, and their order, may be quite different, and in many such metals they vanish.", "DFT can miss strong correlation in the 5f bands of uranium, so the real states at the Fermi level may be quite different.", "r²SCAN can give a metal moments that are too large, or that the real one lacks, and can choose the wrong order."], "caution": "Some of these results are doubtful; see the notes after them.", "values": {"magnetic_order": "ferromagnetic", "kind_of_order_is_decided_in_this_method": false, "net_moment_μB_per_formula_unit": 2.12, "magnetisation_T": 0.47, "site_moments_μB": {"U": 1.63, "N": -0.04}, "spin_polarisation_at_fermi_level_percent": 8, "with_spin_orbit": {"sizes_of_spin_moments_μB": {"U": 1.52}, "net_spin_moment_μB_per_formula_unit": 2.01}, "without_it_on_the_same_k_points": {"sizes_of_spin_moments_μB": {"U": 1.63}, "net_spin_moment_μB_per_formula_unit": 2.12}, "list_of_orders": [{"order": "parallel spins", "energy_meV_per_magnetic_atom": 0}, {"order": "spins opposed in none of the U–U pairs at 3.25 Å, none at 5.62 Å and all at 6.03 Å", "energy_meV_per_magnetic_atom": 3.2}, {"order": "spins opposed in 1/3 of the U–U pairs at 3.25 Å, 2/3 at 5.62 Å and 1/6 at 6.03 Å", "energy_meV_per_magnetic_atom": 89}, {"order": "spins opposed in 2/3 of the U–U pairs at 3.25 Å, 2/3 at 5.62 Å and 1/3 at 6.03 Å", "energy_meV_per_magnetic_atom": 179}]}, "structure": {"cell": {"a": 3.246, "c": 17.198}, "sites": [["U", "3a", 0, 0, 0], ["Hf", "3b", 0, 0, 0.5], ["N", "6c", 0, 0, 0.2384]], "relaxed_in": "r²SCAN", "starting_structure": "a calculated one from the Materials Project"}, "ground_state": {"method": "r²SCAN", "program": "dft", "energy_above_hull_meV_per_atom": 0}, "notes_on_the_results": {"notes": ["By their coarse meshes of k-points, the list's energies can be several meV off.", "The magnetic order is undecided, since the lowest states are too close to rank with confidence. One of them has opposed spins and no net moment, and the values are for another.", "This is the lowest state found from eight collinear starts. The list's distances and energies, per U, are from rougher runs with fewer k-points, on the structure relaxed from parallel spins. With the two compared states relaxed and with the full k-points, the best other state lies 4.0 meV per U higher. The list leaves out further states, from +181 up.", "Spin–orbit coupling takes the ground state's density of states at the Fermi level from 0.33 to 0.40 per eV per atom."]}}